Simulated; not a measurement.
{"formula": "Cr2GaC", "space_group": "P6_3/mmc", "property": "the elastic constants, and the bulk, shear and Young's moduli", "method": {"name": "small strains, starting from the crystal as relaxed in rVV10", "program": "VASP 6.6.1", "run_in": "rVV10", "as_run": ["VASP strained the relaxed crystal, in rVV10."], "in_general": "The cell is strained slightly along each independent direction, its atoms are relaxed, and the elastic constants are read from the stresses, in the ground state's own method and magnetic order. The moduli are Hill's means for a dense polycrystal at 0 K. They say how a perfect crystal gives at first, and nothing of when it yields or breaks. Our DFT code, VASP or ABINIT gives the forces and stresses, and our own scripts fit the constants to them. Outside our DFT code they also relax the atoms, and they correct VASP's stress for its cutoff."}, "notes": ["VASP strained the relaxed crystal, in rVV10."], "structure": {"cell": {"a": 2.896, "c": 12.56}, "sites": [["Cr", "4f", "1/3", "2/3", 0.5849], ["Ga", "2c", "1/3", "2/3", 0.25], ["C", "2a", 0, 0, 0]], "relaxed_in": "rVV10", "starting_structure": "a calculated one from the Materials Project"}, "values": {"bulk_modulus_in_GPa": 164, "shear_modulus_in_GPa": 109, "Young's_modulus_in_GPa": 268}, "notes_on_the_results": {"notes": ["Elastic constants in GPa (atoms relaxed under strains of about 2%, x along a and y in the plane of a and b, averaged over magnetic domains): C₁₁ = 294, C₁₂ = 74.5, C₁₃ = 109, C₃₃ = 305, C₄₄ = 120.", "A polycrystal, by Hill's mean: bulk modulus 164 GPa, shear modulus 109 GPa, Young's modulus 268 GPa, Poisson's ratio 0.23."]}, "run_times": {"this_calculation": ["The learned potential PET-OMat, finite-difference Hessian to precondition DFT's relaxation, 7 runs (16 atoms): 13 to 15 s each on 4 vCPUs (AMD EPYC), summing to 97 s.", "VASP, rVV10 relaxation in a fixed cell for the elastic constants, 7 runs (16 atoms, 1,200 k-points, spin-polarised): from 36 min (2 steps) to 3.9 h (3 steps) on 32 vCPUs (AMD EPYC), summing to 16 h.", "Together these used 520 vCPU-hours."]}}